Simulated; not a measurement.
{"series": "A free film of a compound in the phase α (corundum, R-3c) with (11-20) faces, 10 layers of cations thick, at its crystal's own lattice, bare", "what_changes": "the compound", "about": "These values are gathered from the members' own records, and the series may have further members that aren't given here. A pair of members is compared in the methods that have both. The methods disagree on it if two put it in opposite orders, each by more than any stated margin, and it's otherwise too close to tell if one is within that margin. Signs are counted likewise. A percentage is null where the mean size is within the margin. Agreement between methods doesn't show that they're right.", "quantities": [{"quantity": "the mean surface energy of its two faces, in J/m²", "methods_and_checks": ["Single points, in VASP unless another code is named, on r²SCAN+rVV10 structures that the learned potential PET-MAD searched, at 0 K with static nuclei. One-shot HSE06 is HSE06's energy and levels on r²SCAN+rVV10's orbitals, without self-consistency. r²SCAN+rVV10's bare surface energies, as means over Wulff shapes, against 17 measured on oxides, nearly all by calorimetry on powders: 28% off on average (our mark is 25%), and 7 are too large in size; the changes between them are 79% off (mark 50%), and 37 of 49 go the right way. This missed our marks. The measurements disagree too: monoclinic ZrO2 has 3.45 J/m² by its heat of solution (Radha et al., 2009), and 1.93 by that of adsorbing water (Drazin and Castro, 2015). r²SCAN+rVV10's shifts of the outer atoms, against 18 from diffraction on TiO2, Al2O3, MgO and ZnO: 64% off on average (our mark is 40%), and 12 are too large in size; 16 of 18 have the right sign. This missed our marks. A search with twice the effort, from another seed, found a lower form, by over 0.02 J/m², in 0 of 40 bare films that keep their phase. The largest gain was 0.00 J/m², or 0% of their mean surface energy. The records give the forms so found, but a film with no such start may have missed as much."], "members": [{"member": "Al2O3", "r²SCAN+rVV10": 2.533, "r²SCAN": 2.289, "PBEsol": 2.158, "LDA": 2.4, "one-shot HSE06": 2.125}, {"member": "Ga2O3", "r²SCAN+rVV10": 1.907, "r²SCAN": 1.628, "PBEsol": 1.459, "LDA": 1.758, "one-shot HSE06": 1.423}], "agreement": {"margin": 0.02, "all methods": {"on_each_member's_sign": {"agree": 2, "disagree": 0}, "on_each_pair's_order": {"agree": 1, "disagree": 0}}, "r²SCAN against r²SCAN+rVV10": {"on_each_member's_sign": {"agree": 2, "disagree": 0}, "on_each_pair's_order": {"agree": 1, "disagree": 0}, "mean_difference": -0.261, "mean_absolute_difference_as_percent_of_the_mean_size": 11.8, "mean_absolute_difference_in_changes_between_members_as_percent_of_their_mean_size": 5.6}, "PBEsol against r²SCAN+rVV10": {"on_each_member's_sign": {"agree": 2, "disagree": 0}, "on_each_pair's_order": {"agree": 1, "disagree": 0}, "mean_difference": -0.411, "mean_absolute_difference_as_percent_of_the_mean_size": 18.5, "mean_absolute_difference_in_changes_between_members_as_percent_of_their_mean_size": 11.7}, "LDA against r²SCAN+rVV10": {"on_each_member's_sign": {"agree": 2, "disagree": 0}, "on_each_pair's_order": {"agree": 1, "disagree": 0}, "mean_difference": -0.141, "mean_absolute_difference_as_percent_of_the_mean_size": 6.4, "mean_absolute_difference_in_changes_between_members_as_percent_of_their_mean_size": 2.6}, "one-shot HSE06 against r²SCAN+rVV10": {"on_each_member's_sign": {"agree": 2, "disagree": 0}, "on_each_pair's_order": {"agree": 1, "disagree": 0}, "mean_difference": -0.446, "mean_absolute_difference_as_percent_of_the_mean_size": 20.1, "mean_absolute_difference_in_changes_between_members_as_percent_of_their_mean_size": 12.1}}}, {"quantity": "the film's energy over the compound's usual crystal, in meV per cation", "methods_and_checks": ["Single points, in VASP unless another code is named, on r²SCAN+rVV10 structures that the learned potential PET-MAD searched, at 0 K with static nuclei. One-shot HSE06 is HSE06's energy and levels on r²SCAN+rVV10's orbitals, without self-consistency. r²SCAN+rVV10's bare surface energies, as means over Wulff shapes, against 17 measured on oxides, nearly all by calorimetry on powders: 28% off on average (our mark is 25%), and 7 are too large in size; the changes between them are 79% off (mark 50%), and 37 of 49 go the right way. This missed our marks. The measurements disagree too: monoclinic ZrO2 has 3.45 J/m² by its heat of solution (Radha et al., 2009), and 1.93 by that of adsorbing water (Drazin and Castro, 2015). r²SCAN+rVV10's shifts of the outer atoms, against 18 from diffraction on TiO2, Al2O3, MgO and ZnO: 64% off on average (our mark is 40%), and 12 are too large in size; 16 of 18 have the right sign. This missed our marks. A search with twice the effort, from another seed, found a lower form, by over 0.02 J/m², in 0 of 40 bare films that keep their phase. The largest gain was 0.00 J/m², or 0% of their mean surface energy. The records give the forms so found, but a film with no such start may have missed as much."], "members": [{"member": "Al2O3", "r²SCAN+rVV10": 281.0, "r²SCAN": 254.0, "PBEsol": 239.4, "LDA": 266.3, "one-shot HSE06": 235.7}, {"member": "Ga2O3", "r²SCAN+rVV10": 229.1, "r²SCAN": 225.2, "PBEsol": 201.0, "LDA": 206.3, "one-shot HSE06": 244.4}], "agreement": {"margin": 3.0, "all methods": {"on_each_member's_sign": {"agree": 2, "disagree": 0}, "on_each_pair's_order": {"agree": 0, "disagree": 1}}, "r²SCAN against r²SCAN+rVV10": {"on_each_member's_sign": {"agree": 2, "disagree": 0}, "on_each_pair's_order": {"agree": 1, "disagree": 0}, "mean_difference": -15.5, "mean_absolute_difference_as_percent_of_the_mean_size": 6.1, "mean_absolute_difference_in_changes_between_members_as_percent_of_their_mean_size": 44.5}, "PBEsol against r²SCAN+rVV10": {"on_each_member's_sign": {"agree": 2, "disagree": 0}, "on_each_pair's_order": {"agree": 1, "disagree": 0}, "mean_difference": -34.8, "mean_absolute_difference_as_percent_of_the_mean_size": 13.7, "mean_absolute_difference_in_changes_between_members_as_percent_of_their_mean_size": 26.0}, "LDA against r²SCAN+rVV10": {"on_each_member's_sign": {"agree": 2, "disagree": 0}, "on_each_pair's_order": {"agree": 1, "disagree": 0}, "mean_difference": -18.7, "mean_absolute_difference_as_percent_of_the_mean_size": 7.4, "mean_absolute_difference_in_changes_between_members_as_percent_of_their_mean_size": 15.6}, "one-shot HSE06 against r²SCAN+rVV10": {"on_each_member's_sign": {"agree": 2, "disagree": 0}, "on_each_pair's_order": {"agree": 0, "disagree": 1}, "mean_difference": -15.0, "mean_absolute_difference_as_percent_of_the_mean_size": 11.9, "mean_absolute_difference_in_changes_between_members_as_percent_of_their_mean_size": 116.8}}}, {"quantity": "the film's gap, in eV", "methods_and_checks": ["Single points, in VASP unless another code is named, on r²SCAN+rVV10 structures that the learned potential PET-MAD searched, at 0 K with static nuclei. One-shot HSE06 is HSE06's energy and levels on r²SCAN+rVV10's orbitals, without self-consistency. The crystals' ionisation energies in HSE06, one-shot or self-consistent, against 9 from photoemission on oxides and GaN: 7% off on average (our mark is 10%), and 3 are too large in size; the changes between them are 71% off (mark 50%), and 24 of 27 go the right way. This missed our marks. A search with twice the effort, from another seed, found a lower form, by over 0.02 J/m², in 0 of 40 bare films that keep their phase. The largest gain was 0.00 J/m², or 0% of their mean surface energy. The records give the forms so found, but a film with no such start may have missed as much. One-shot gaps are wider than self-consistent ones by 10% in TiO2, 32% in CeO2, and within 5% of them in our other compounds that had both."], "members": [{"member": "Al2O3", "r²SCAN+rVV10": 4.06, "one-shot HSE06": 5.09}, {"member": "Ga2O3", "r²SCAN+rVV10": 2.49, "one-shot HSE06": 3.63}], "agreement": {"margin": 0.05, "one-shot HSE06 against r²SCAN+rVV10": {"on_each_member's_sign": {"agree": 2, "disagree": 0}, "on_each_pair's_order": {"agree": 1, "disagree": 0}, "mean_difference": 1.08, "mean_absolute_difference_as_percent_of_the_mean_size": 33.1, "mean_absolute_difference_in_changes_between_members_as_percent_of_their_mean_size": 7.0}}}, {"quantity": "the crystal's ionisation energy through the film's faces, as their mean, in eV", "methods_and_checks": ["Single points, in VASP unless another code is named, on r²SCAN+rVV10 structures that the learned potential PET-MAD searched, at 0 K with static nuclei. One-shot HSE06 is HSE06's energy and levels on r²SCAN+rVV10's orbitals, without self-consistency. The crystals' ionisation energies in HSE06, one-shot or self-consistent, against 9 from photoemission on oxides and GaN: 7% off on average (our mark is 10%), and 3 are too large in size; the changes between them are 71% off (mark 50%), and 24 of 27 go the right way. This missed our marks. A search with twice the effort, from another seed, found a lower form, by over 0.02 J/m², in 0 of 40 bare films that keep their phase. The largest gain was 0.00 J/m², or 0% of their mean surface energy. The records give the forms so found, but a film with no such start may have missed as much. One-shot gaps are wider than self-consistent ones by 10% in TiO2, 32% in CeO2, and within 5% of them in our other compounds that had both."], "members": [{"member": "Al2O3", "r²SCAN+rVV10": 8.8, "one-shot HSE06": 9.61}, {"member": "Ga2O3", "r²SCAN+rVV10": 8.32, "one-shot HSE06": 9.1}], "agreement": {"margin": 0.05, "one-shot HSE06 against r²SCAN+rVV10": {"on_each_member's_sign": {"agree": 2, "disagree": 0}, "on_each_pair's_order": {"agree": 1, "disagree": 0}, "mean_difference": 0.795, "mean_absolute_difference_as_percent_of_the_mean_size": 9.3, "mean_absolute_difference_in_changes_between_members_as_percent_of_their_mean_size": 6.2}}}, {"quantity": "the mean surface stress, in N/m", "methods_and_checks": ["Single points, in VASP unless another code is named, on r²SCAN+rVV10 structures that the learned potential PET-MAD searched, at 0 K with static nuclei. One-shot HSE06 is HSE06's energy and levels on r²SCAN+rVV10's orbitals, without self-consistency. It hasn't been checked against measurements. A search with twice the effort, from another seed, found a lower form, by over 0.02 J/m², in 0 of 40 bare films that keep their phase. The largest gain was 0.00 J/m², or 0% of their mean surface energy. The records give the forms so found, but a film with no such start may have missed as much."], "members": [{"member": "Al2O3", "r²SCAN+rVV10": 1.81}, {"member": "Ga2O3", "r²SCAN+rVV10": 2.57}]}]}